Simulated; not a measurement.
{"formula": "CsPO3", "space_group": "Pnma", "property": "large polarons", "method": {"name": "r²SCAN, by Fröhlich's model and Feynman's solution of it, from the band masses, the Born charges and the vibrations at Γ", "program": "dft", "known_error": "In our tests on six simple semiconductors and halides, the electrons' coupling lay within 20% of the value that follows from measurements in five (listed by Devreese, arXiv:cond-mat/0004497) and was half of it in CuCl (whose measured phonon we took from memory), and holes, edges of d or f bands and compounds of Pb, Bi or Po weren't tested."}, "notes": ["Masses are in electron masses, at the polar phonons' energy from each band edge, and α is the Fröhlich coupling. The model leaves out short-range forces, which can trap a carrier whatever its α.", "Here k is in the reciprocal vectors of the cell that is given.", "The remaining notes are on the crystal's structure and ground state.", "The gap in r²SCAN is typically 20 to 30% too narrow, by our tests."], "caution": "Some of these results are doubtful; see the notes after them.", "structure": {"cell": {"a": 4.588, "b": 6.522, "c": 13.247}, "sites": [["Cs", "4c", 0.2164, 0.25, 0.0969], ["P", "4c", 0.334, 0.25, 0.8219], ["O", "4c", 0.1724, 0.25, 0.7137], ["O", "8d", 0.2212, 0.5531, 0.3753]], "relaxed_in": "r²SCAN", "starting_structure": "a calculated one from the Materials Cloud three-dimensional crystals database, as copied in the data set Massive Atomic Diversity"}, "values": {"electron_frohlich_coupling": null, "electron_polaron_binding_meV": null, "electron_polaron_mass_m_e": null, "hole_frohlich_coupling": null, "hole_polaron_binding_meV": null, "hole_polaron_mass_m_e": null, "mean_longitudinal_polar_phonon_meV": null}, "ground_state": {"method": "r²SCAN", "program": "dft", "energy_above_hull_meV_per_atom": 13, "magnetic_order": "none"}, "notes_on_the_results": {"notes": ["A vibration at Γ is imaginary, at 41i cm⁻¹, so the crystal would distort. That vibration's kinetic energy is 95% O.", "ε∞ is 2.32. What follows is for the undistorted crystal, and leaves out any vibration that stays imaginary with the long wave's own field. By the others, 1/ε∞ − 1/ε₀, as a mean over directions, is 0.252. The longitudinal polar modes that screen most lie between 14 and 138 meV. One mean stands for them only roughly. Of all this, only ε∞ counts as a value.", "Electrons, at Γ: the conductivity mass is 0.48, and α uses ⟨√m⟩² = 0.48. Summed over the polar modes, α is 3.87, and with a mean phonon of 34 meV the length √(ħ/2mω) is 15.2 Å. The polaron is bound by 141 meV, and its mass is 1.2. None of these numbers for the electrons counts as a value, since the crystal would distort.", "Holes, at a point near k = (0.41, 0, 0): the conductivity mass is 5.3, and α uses ⟨√m⟩² = 6.6. Summed over the polar modes, α is 14.23, and with a mean phonon of 35 meV the length √(ħ/2mω) is 4.0 Å. The polaron is bound by 863 meV, and its mass is 6700. With the band's anisotropy, the coupling is taken to add to the polaron's mass as α = 16.62 would in a round band. By direction and band, the masses run from about 3.6 to 19 or more, so one mass stands for them only roughly. The polaron's binding and mass are unsure, since so strongly coupled a carrier may well trap itself and hop, which a large polaron's model doesn't describe. None of these numbers for the holes counts as a value, since the crystal would distort.", "The remaining notes are on the crystal's structure and ground state.", "The crystal lies 13 meV per atom above another structure of this formula, one from the Materials Project in space group P2_1/c."]}, "run_times": {"this_property": ["r²SCAN DFPT Γ-point phonons, permittivity and Born charges with their ground state (20 atoms, 24 k-points, further k-points of its own for the field's response): 34 s on 16 vCPUs (AMD EPYC).", "r²SCAN single point with band energies, 2 runs (20 atoms, 24 k-points): 9 s (bands at 56 k-points) and 12 s (bands at 99 k-points) on 16 vCPUs (AMD EPYC).", "r²SCAN single point with band energies (20 atoms, 24 k-points, bands at 1 k-point): 8 s on 4 vCPUs (Intel Xeon).", "Together these used 15 vCPU-minutes."]}}